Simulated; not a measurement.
{"formula": "La4Ti3O12", "space_group": "R-3", "property": "core-level shift in X-ray photoemission", "of": {"line": "Ti 2p", "reference": "titanium, in space group 194"}, "method": {"name": "r²SCAN without spin–orbit coupling, with a core electron taken out of one atom in a supercell of 76 atoms, and the valence electrons relaxed (ΔSCF). Our own script subtracts the reference crystal's result", "program": "VASP 6.6.1, with our DFT code and pydefect 0.10.1 for a charged supercell's images", "known_error": "In our tests on 16 lines of oxides with a gap, 11 shifts were 0.4 to 1.5 eV above the measured ones, by 1.1 on average, and the others, which were Ti's and those of the narrow-gap Bi₂O₂Se, were up to 0.8 below them."}, "notes": ["The hole leaves the supercell charged. The screening part includes a correction of +0.39 eV for its periodic images, with the electrons' permittivity of 5.0 to 5.7 that our DFT code gives in r²SCAN.", "Counted from the valence band's top, as the known error's measurements of such crystals are too, a shift tells as much of that top as of the atom's charge. Counted from the Fermi level, as most spectra are, the line would lie higher by up to that top's real distance from the conduction band. The top is r²SCAN's, whose error differs between kinds of state, so a small shift between two crystals with unlike tops may be the functional's.", "The sites of Ti are numbered as the structure lists them, and a value without a site is the mean over its atoms.", "A positive shift is a higher binding energy than the reference's. The initial-state part is from the level's depth in the ground state, and the screening part is positive where the hole is screened less well than in the reference. Satellites, vibrations and surfaces are left out.", "The level's depth is from the crystal's own cell, and the screening part from two runs of the supercell with the same settings, with the hole and without. There the hole's atom is a species of its own, and the others may have softer PAW files.", "The reference was calculated at its measured structure.", "The remaining notes are on the crystal's structure and ground state.", "In a wide-gap oxide of Ti, V, Nb, Ta, Mo or W, the gap in r²SCAN is typically 0 to 15% below the measured edge of absorption, by our tests."], "values": {"binding_energy_from_the_valence_band_top_eV": 454.95, "binding_energy_shift_eV": 1.15, "initial_state_part_eV": -0.69, "screening_part_eV": 1.84, "binding_energy_from_the_valence_band_top_by_site_eV": {"Ti1": 455.1, "Ti2": 454.88}, "binding_energy_shift_by_site_eV": {"Ti1": 1.3, "Ti2": 1.08}, "initial_state_part_by_site_eV": {"Ti1": -0.46, "Ti2": -0.8}, "screening_part_by_site_eV": {"Ti1": 1.76, "Ti2": 1.88}, "counted_from": "the valence band's top", "reference_counted_from": "the Fermi level"}, "structure": {"cell": {"a": 5.562, "c": 26.213}, "sites": [["La", "6c", 0, 0, 0.134], ["La", "6c", 0, 0, 0.2877], ["Ti", "3a", 0, 0, 0], ["Ti", "6c", 0, 0, 0.4245], ["O", "18f", -0.001, 0.4408, 0.2921], ["O", "18f", 0.0057, 0.5698, 0.8778]], "relaxed_in": "r²SCAN", "starting_structure": "a measured one from the Crystallography Open Database"}, "ground_state": {"method": "r²SCAN", "program": "our DFT code", "energy_above_hull_meV_per_atom": 9, "magnetic_order": "none"}, "run_times": {"this_property": ["Our DFT code, r²SCAN DFPT permittivity and Born charges with their ground state (19 atoms, 49 k-points, 49-point k-mesh for the density and further k-points of its own for the field's response): 10 s on 16 vCPUs (AMD EPYC).", "pydefect, image-charge correction: 1 s on 4 vCPUs (AMD EPYC).", "Its runs, timed or not, include those on its reference."]}}